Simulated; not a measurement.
{"formula": "Nb6InSn", "space_group": "Pm-3", "property": "Bader charges", "method": {"name": "r²SCAN, with Bader's analysis of the density", "program": "our DFT code", "known_error": "In our tests on over 100 crystals, our DFT code's and VASP's mean charges of an element differed by 0.01 e in the median, and by about 0.3 e at most, in perchlorates, where our DFT code's match a calculation with all the electrons."}, "notes": ["A Bader charge is not an oxidation state: in a salt it's usually smaller, and in an alloy it also counts how the atoms share the space.", "Our own script averages the atoms' charges, and gives any maximum of the density on a bond between two like atoms of a non-metal or metalloid to those atoms.", "Electrons between the atoms, as in an electride, count as an atom's unless the density has a maximum there.", "The values leave out spin–orbit coupling."], "caution": "The crystal's structure or ground state is in some doubt; see the notes after the results.", "structure": {"cell": {"a": 5.307}, "sites": [["Nb", "6f", 0.2518, 0, 0.5], ["In", "1a", 0, 0, 0], ["Sn", "1b", 0.5, 0.5, 0.5]], "relaxed_in": "r²SCAN", "starting_structure": "a calculated one, made by putting other elements into a structure from the Materials Project or the Crystallography Open Database and relaxing it with the learned potential PET-OMat"}, "values": {"mean_charges_e": {"Nb": 0.29, "In": -0.79, "Sn": -0.98}, "mean_basin_volumes_Å3": {"Nb": 17.7, "In": 20.8, "Sn": 22.2}}, "ground_state": {"method": "r²SCAN", "program": "our DFT code", "energy_above_hull_meV_per_atom": 20, "magnetic_order": "ferromagnetic", "kind_of_order_is_decided_in_this_method": false}, "notes_on_the_results": {"notes": ["The remaining notes are on the crystal's structure and ground state.", "Learned potentials relaxed some other structures of this formula and put them higher, and DFT didn't calculate them, so one may still be lower.", "The magnetic order is undecided, since the lowest states are too close to rank with confidence. DFT often gives a metal weak moments that the real one lacks, so this one's may not be real.", "The moments vanish in a run with spin–orbit coupling, so the magnetic order that is given may exist only without it."]}, "run_times": {"this_property": ["Our DFT code, r²SCAN single point with Bader charges (8 atoms, 686 k-points, spin-polarised): 51 s on 4 vCPUs (AMD EPYC)."]}}